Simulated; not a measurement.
{"material": "amorphous Si₃N₄", "defect": "Ru in place of Si", "method": "These results are calculated by density functional theory, in the hybrid HSE06 unless a key names another functional. The film is modelled by 6 periodic cells, with no surface, which were chosen from 32 for a low energy, a wide gap and few dangling bonds. First learned NEP potentials quenched them from the melt at about 20 K/ps and a chosen density, with springs against gas molecules, and the learned PET-MAD-S 1.6 annealed those. r²SCAN then aged each by keeping whichever of over 100 local disturbances lowered it, and r²SCAN+rVV10 relaxed it to zero stress. Plain r²SCAN then relaxed its atoms once more. Each site is a random Si atom of a cell. The film only relaxes about the defect, and isn't melted or annealed with it, so an impurity that was there during growth may be bonded otherwise. Our plane-wave PAW DFT code relaxed each charge at fixed volume and spin, first in r²SCAN (500 eV) from distorted starts and from the neighbouring charges' structures, and then in HSE06 (450 eV) from the best of those, and at some sites also from the bond that two holes make in the cell with nothing added, at Γ. Spin–orbit coupling and zero-point motion are left out. Charged cells have Kumagai and Oba's correction, and vertical levels that of Gake et al., both in our own code, with the film's dielectric constants from perturbation theory in r²SCAN, at Γ in one to three of its cells. A carrier that is trapped away from the defect gets a point charge of its own, even in a neutral cell. Where such a neutral has one pair and no spin, the defect's point charge is shifted by the dipole of the ions' moves. With a distant carrier the correction is rough, and can be off by more than the error stated below.", "known_error": "In our tests, mostly on vacancies, H and main-group guests in oxides and nitrides, a site's thermodynamic level in HSE06 moved by 0.05 eV in VASP at the same structures (root mean square), by 0.2 in a cell four times as large, and by 0.2 with 60% more starts, which moved a mean of six sites by 0.1. Most hardly moved, and a few by 1 eV or more. Those starts moved HSE06's vertical levels by 0.4 eV, and formation energies in both HSE06 and r²SCAN by 0.2, apart from two sites in Si₃N₄. Where we compared them, HSE06's gaps of such cells lay from about 1.5 eV under measured ones (SiO₂ and AlN) to about 1 over (Nb₂O₅), so whether a level near an edge is in a real film's gap isn't settled.", "check_against_measurements": "We found no measured level of an identified defect in an amorphous nitride. In HSE06, eleven vertical levels in amorphous oxides were 0.9 eV from measured absorption, photoemission and detrapping energies (root mean square), which misses our bar of 0.6, though an absorption also has the attraction that these leave out. The error in a change was 1.2 eV, against 2.1 for predicting none. HSE06's thermodynamic levels in two silicate glasses failed against redox potentials in melts: under 80% of pairs were in order, and changes were worse than predicting none. A melt compensates each charge and these cells don't, and the errors follow the defect's charge, by about 1 eV for each unit.", "definitions": "A level is the Fermi level at which two relaxed charges are equal in energy, whatever barrier lies between them. A vertical level keeps the atoms of its first charge, and has no attraction between electron and hole. Each method's edges are its own highest filled and lowest empty levels of the same cell with nothing added. They can be tail states, and they and the film's own traps can lie on the miscoordinated atoms that a fast quench leaves. U is the level at which a charge gains an electron less that at which it loses one. It is given only at sites where every carrier is on or beside the defect, and the spin on the Ru changes in both steps with no bond between anions made or broken, so its mean needn't be the difference of the mean levels. A carrier counts as spread if under about half of it lies in a sphere of 15 atoms' volume. So small a cell can't hold a shallow, hydrogen-like state. A state with no unpaired electron is spin-restricted. Each method has its own state of each charge, which is the lowest that it found before any correction, except that one with a spread carrier has to be 0.7 eV lower to count, and one with a carrier trapped elsewhere 0.5 eV. Charges that weren't tried can be lower, as the film itself can trap further carriers. A bond is any contact within 0.45 Å of the covalent radii's sum that no third atom bridges at over 80°. But two cations, or two anions, that have two N or O neighbours in common count as bonded only if they share a filled orbital near the gap. Formation energies have the Fermi level at the method's own valence edge, and exchange atoms with hcp Ru and Si. They leave out what the glass itself gained, where undoing the defect shows a gain. If the Ru held all the change, its formal valence would be the charge plus 4. An atom's spin or share is that in its Voronoi cell. Where a state lists contacts between the film's cations, two that have an N or O neighbour in common appear only if they share a filled orbital near the gap. A real bond can be missing from that list.", "charges_tried": ["+2", "+1", "0", "−1", "−2"], "site": "1 of 6", "place_angstrom": [9.26, 5.02, 0.46], "bonds_of_the_Si_that_was_there_in_r2scan": "N at 1.70, N at 1.72, N at 1.72, N at 1.78 Å", "the_host_cells_atoms_by_number_of_bonds_in_r2scan": {"N": {"2": 2, "3": 59, "4": 3}, "Si": {"4": 47, "5": 1}}, "structure_before_relaxing_made_from_the_r2scan_host": {"lattice_angstrom": [[10.575, -0.064, 0.261], [-0.064, 10.598, 0.263], [0.263, 0.264, 11.013]], "positions_angstrom": {"N1": [5.86, 10.84, 11.1], "N2": [1.04, 10.21, 10.11], "N3": [1.37, 6.85, 0.72], "N4": [6.43, 2.37, 1.78], "N5": [6.8, 9.66, 8.43], "N6": [8.39, 6.2, 10.45], "N7": [9.11, 1.7, 3.11], "N8": [3.41, 5.21, 10.64], "N9": [2.42, 2.71, 6.55], "N10": [6.67, 8.37, 11.04], "N11": [2.14, 8.82, 8.37], "N12": [4.31, 4.57, 7.54], "N13": [10.57, 7.93, 3.21], "N14": [2.46, 6.14, 8.75], "N15": [5.8, 4.85, 0.33], "N16": [7.61, 4.13, 3.67], "N17": [10.26, 10.36, 1.89], "N18": [6.0, 1.8, 7.98], "N19": [4.03, 0.7, 6.29], "N20": [7.78, 2.88, 6.27], "N21": [1.61, 2.52, 3.01], "N22": [7.38, 2.46, 10.07], "N23": [0.66, 5.0, 5.82], "N24": [8.38, 9.47, 3.97], "N25": [6.26, 0.21, 5.34], "N26": [8.85, 6.24, 7.53], "N27": [10.48, 2.3, 5.57], "N28": [8.78, 1.52, 8.12], "N29": [8.35, 6.68, 4.36], "N30": [3.2, 0.76, 8.81], "N31": [2.04, 1.33, 0.42], "N32": [7.31, 10.53, 1.84], "N33": [10.16, 8.44, 5.83], "N34": [1.06, 0.19, 6.83], "N35": [1.49, 5.61, 3.24], "N36": [4.04, 6.52, 1.69], "N37": [0.43, 5.0, 10.42], "N38": [5.37, 7.15, 4.33], "N39": [10.44, 2.09, 10.45], "N40": [3.53, 3.65, 1.97], "N41": [6.86, 6.54, 2.11], "N42": [10.54, 3.8, 8.13], "N43": [7.3, 8.27, 6.18], "N44": [0.49, 6.99, 7.58], "N45": [6.46, 5.39, 5.93], "N46": [9.54, 5.72, 2.01], "N47": [3.12, 4.54, 4.73], "N48": [3.68, 8.89, 10.78], "N49": [2.29, 3.32, 9.22], "N50": [8.63, 10.54, 10.34], "N51": [7.07, 4.43, 8.45], "N52": [9.64, 9.11, 8.41], "N53": [4.94, 8.86, 2.1], "N54": [4.69, 2.59, 10.42], "N55": [8.99, 0.14, 5.95], "N56": [4.15, 0.78, 2.23], "N57": [5.3, 2.98, 5.49], "N58": [2.66, 7.0, 5.89], "N59": [3.76, 9.32, 4.57], "N60": [6.28, 6.78, 8.38], "N61": [2.3, 9.06, 2.24], "N62": [4.75, 8.52, 6.75], "N63": [8.3, 3.71, 0.99], "N64": [0.56, 10.64, 4.13], "Si65": [5.8, 1.62, 9.67], "Si66": [0.72, 9.53, 2.73], "Si67": [7.63, 9.87, 5.49], "Si68": [2.42, 4.09, 3.21], "Si69": [3.72, 9.75, 2.94], "Si70": [4.95, 8.96, 0.35], "Si71": [2.12, 7.3, 7.59], "Si72": [2.7, 9.78, 9.67], "Si73": [0.77, 0.85, 11.01], "Si74": [4.17, 4.9, 0.93], "Si75": [7.39, 2.81, 8.03], "Si76": [10.58, 10.13, 5.98], "Si77": [6.89, 6.89, 5.23], "Si78": [8.92, 1.62, 9.87], "Si79": [9.34, 8.07, 4.35], "Si80": [0.84, 3.38, 6.35], "Si81": [5.87, 5.29, 7.54], "Si82": [10.4, 5.42, 7.49], "Si83": [5.35, 7.23, 2.63], "Si84": [7.79, 5.95, 8.82], "Si85": [7.97, 2.89, 2.5], "Si86": [0.63, 3.56, 9.45], "Si87": [6.81, 3.87, 5.22], "Si88": [6.26, 8.34, 7.6], "Si89": [1.91, 5.74, 4.95], "Si90": [9.7, 7.76, 7.34], "Si91": [5.56, 1.5, 6.33], "Si92": [8.32, 10.19, 8.65], "Si93": [6.71, 3.36, 0.37], "Si94": [8.81, 0.06, 2.5], "Si95": [3.34, 4.7, 8.97], "Si96": [7.46, 9.94, 11.36], "Si97": [8.1, 5.7, 3.0], "Si98": [3.16, 2.06, 9.98], "Si99": [0.45, 6.52, 2.19], "Si100": [6.74, 6.39, 0.4], "Si101": [1.89, 6.0, 10.43], "Si102": [9.05, 1.78, 6.37], "Si103": [2.88, 2.01, 1.82], "Si104": [3.81, 3.69, 6.05], "Si105": [0.2, 1.76, 3.68], "Si106": [4.66, 10.0, 5.84], "Si107": [2.61, 1.06, 7.12], "Si108": [0.65, 9.73, 8.48], "Si109": [2.79, 7.73, 1.17], "Si110": [4.08, 7.78, 5.33], "Si111": [5.81, 0.81, 1.54], "Ru112": [9.26, 5.02, 0.46]}}, "gap_in_hse06_ev": 4.44, "gap_in_r2scan_ev": 3.48, "levels": [{"charges": "+2/+1", "above_valence_edge_in_hse06_ev": 0.49, "below_conduction_edge_in_hse06_ev": 3.95, "above_valence_edge_in_r2scan_ev": -0.73, "notes_on_hse06": ["Here a carrier lies mainly on the film's atoms beyond the defect's first neighbours at charge +2, in a trap that the film has anyway or that the defect made."]}, {"charges": "+1/0", "above_valence_edge_in_hse06_ev": 0.64, "below_conduction_edge_in_hse06_ev": 3.8, "above_valence_edge_in_r2scan_ev": 0.26}, {"charges": "0/−1", "above_valence_edge_in_hse06_ev": 2.46, "below_conduction_edge_in_hse06_ev": 1.98, "above_valence_edge_in_r2scan_ev": 1.92}, {"charges": "−1/−2", "above_valence_edge_in_hse06_ev": 3.37, "below_conduction_edge_in_hse06_ev": 1.07, "above_valence_edge_in_r2scan_ev": 2.69}], "vertical_levels": [{"from_charge": "+1", "to_charge": "0", "above_valence_edge_in_hse06_ev": 1.24, "below_conduction_edge_in_hse06_ev": 3.2}, {"from_charge": "0", "to_charge": "+1", "above_valence_edge_in_hse06_ev": 0.08, "below_conduction_edge_in_hse06_ev": 4.36}, {"from_charge": "0", "to_charge": "−1", "above_valence_edge_in_hse06_ev": 3.18, "below_conduction_edge_in_hse06_ev": 1.26}, {"from_charge": "−1", "to_charge": "0", "above_valence_edge_in_hse06_ev": 1.74, "below_conduction_edge_in_hse06_ev": 2.7}, {"from_charge": "−1", "to_charge": "−2", "above_valence_edge_in_hse06_ev": 4.07, "below_conduction_edge_in_hse06_ev": 0.36}, {"from_charge": "−2", "to_charge": "−1", "above_valence_edge_in_hse06_ev": 2.44, "below_conduction_edge_in_hse06_ev": 1.99}], "u_by_charge_in_hse06_ev": {"0": 1.82, "−1": 0.91}, "states_in_hse06": [{"charge": "+2", "unpaired_electrons": 0, "carriers": "some trapped elsewhere in the film", "lowest_of_the_charges_tried_at_fermi_levels": "below 0.49 eV", "formation_energy_in_r2scan_ev": 6.68, "correction_included_in_hse06_ev": 1.02, "bonds_of_the_added_Ru": "N at 1.84, N at 1.86, N at 1.92, N at 1.93 Å", "new_bonds_between_anions": ["N14–N44 at 1.48 Å"], "trapped_pairs": [{"what": "two holes, in a new bond", "mainly_on": [{"atom": "N14", "from_the_added_atom_angstrom": 4.0, "bonds": "N at 1.48, Si at 1.79, Si at 1.79, Si at 1.87 Å"}, {"atom": "N44", "from_the_added_atom_angstrom": 3.7, "bonds": "N at 1.48, Si at 1.69, Si at 1.71 Å"}]}], "other_minima": [{"uncorrected_energy_over_this_in_hse06_ev": 0.59, "unpaired_electrons": 2}, {"uncorrected_energy_over_this_in_hse06_ev": 0.83, "unpaired_electrons": 0, "carriers": "on or beside the defect"}], "unpaired_electrons_tried_in_either_method": [0, 2], "starts": {"HSE06": 3, "r²SCAN": 18}, "largest_force_ev_per_angstrom": 0.041, "relaxed_positions_of_atoms_that_moved_over_0.15_angstrom": {"N6": [8.32, 6.38, 10.36], "N8": [3.53, 5.4, 10.44], "N14": [2.16, 6.15, 8.73], "N26": [9.02, 6.31, 7.59], "N37": [0.64, 4.88, 10.45], "N40": [3.43, 3.7, 1.83], "N43": [7.48, 8.25, 6.31], "N44": [0.89, 6.54, 8.08], "N46": [9.58, 5.57, 2.19], "Si71": [2.21, 7.43, 7.47], "Si90": [9.15, 7.95, 7.11]}}, {"charge": "+1", "unpaired_electrons": 1, "carriers": "on or beside the defect", "lowest_of_the_charges_tried_at_fermi_levels": "above 0.49 eV and below 0.64 eV", "formation_energy_in_r2scan_ev": 5.95, "correction_included_in_hse06_ev": 0.36, "bonds_of_the_added_Ru": "N at 1.81, N at 1.83, N at 1.87, N at 1.91 Å", "atoms_with_most_spin": [{"atom": "Ru112", "spin": 0.56}, {"atom": "N46", "spin": 0.17, "from_the_added_atom_angstrom": 1.9, "bonds": "Si at 1.75, Si at 1.76, Ru at 1.87 Å"}, {"atom": "N63", "spin": 0.12, "from_the_added_atom_angstrom": 1.8, "bonds": "Si at 1.78, Si at 1.79, Ru at 1.83 Å"}], "other_minima": [{"uncorrected_energy_over_this_in_hse06_ev": 0.86, "unpaired_electrons": 3}, {"uncorrected_energy_over_this_in_hse06_ev": 1.31, "unpaired_electrons": 1, "carriers": "some trapped elsewhere in the film"}], "unpaired_electrons_tried_in_either_method": [1, 3], "starts": {"HSE06": 3, "r²SCAN": 21}, "largest_force_ev_per_angstrom": 0.015, "relaxed_positions_of_atoms_that_moved_over_0.15_angstrom": {"N6": [8.31, 6.36, 10.36], "N37": [0.6, 4.94, 10.38]}}, {"charge": "0", "unpaired_electrons": 0, "carriers": "on or beside the defect", "lowest_of_the_charges_tried_at_fermi_levels": "above 0.64 eV and below 2.46 eV", "formation_energy_in_r2scan_ev": 6.21, "bonds_of_the_added_Ru": "N at 1.83, N at 1.87, N at 1.93, N at 1.94 Å", "other_minima": [{"uncorrected_energy_over_this_in_hse06_ev": 0.65, "unpaired_electrons": 2}], "unpaired_electrons_tried_in_either_method": [0, 2, 4], "starts": {"HSE06": 2, "r²SCAN": 13}, "largest_force_ev_per_angstrom": 0.009, "relaxed_positions_of_atoms_that_moved_over_0.15_angstrom": {"N6": [8.29, 6.37, 10.33], "N37": [0.64, 4.96, 10.36], "N46": [9.59, 5.57, 2.17], "Ru112": [9.32, 5.08, 0.32]}}, {"charge": "−1", "unpaired_electrons": 1, "carriers": "on or beside the defect", "lowest_of_the_charges_tried_at_fermi_levels": "above 2.46 eV and below 3.37 eV", "formation_energy_in_r2scan_ev": 8.13, "correction_included_in_hse06_ev": 0.07, "bonds_of_the_added_Ru": "N at 1.90, N at 1.90, N at 1.97, N at 2.02 Å", "atoms_with_most_spin": [{"atom": "Ru112", "spin": 0.67}], "other_minima": [{"uncorrected_energy_over_this_in_hse06_ev": 0.36, "unpaired_electrons": 3}], "unpaired_electrons_tried_in_either_method": [1, 3, 5], "starts": {"HSE06": 2, "r²SCAN": 17}, "largest_force_ev_per_angstrom": 0.028, "relaxed_positions_of_atoms_that_moved_over_0.15_angstrom": {"N6": [8.22, 6.39, 10.25], "N37": [0.7, 4.93, 10.46], "N46": [9.66, 5.49, 2.24], "Ru112": [9.29, 5.14, 0.29]}}, {"charge": "−2", "unpaired_electrons": 2, "carriers": "on or beside the defect", "lowest_of_the_charges_tried_at_fermi_levels": "above 3.37 eV", "formation_energy_in_r2scan_ev": 10.82, "correction_included_in_hse06_ev": 0.56, "bonds_of_the_added_Ru": "N at 1.92, N at 1.99, N at 2.02, N at 2.07 Å", "atoms_with_most_spin": [{"atom": "Ru112", "spin": 1.3}, {"atom": "N37", "spin": 0.15, "from_the_added_atom_angstrom": 2.0, "bonds": "Si at 1.67, Si at 1.67, Ru at 2.02 Å"}], "other_minima": [{"uncorrected_energy_over_this_in_hse06_ev": 0.18, "unpaired_electrons": 0}], "unpaired_electrons_tried_in_either_method": [0, 2, 4], "starts": {"HSE06": 2, "r²SCAN": 16}, "largest_force_ev_per_angstrom": 0.017, "relaxed_positions_of_atoms_that_moved_over_0.15_angstrom": {"N6": [8.22, 6.47, 10.15], "N37": [0.67, 5.0, 10.35], "N46": [9.67, 5.45, 2.33], "N60": [6.19, 6.78, 8.21], "Si84": [7.7, 6.0, 8.66], "Ru112": [9.18, 5.19, 0.34]}}]}